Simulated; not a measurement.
{"formula": "Zr2FeCoIr2Al2", "space_group": "P-4m2", "property": "altermagnetism and spin splitting", "method": {"name": "r²SCAN", "program": "dft", "known_error": "Its classing of a given order agreed with a second analysis for all 137 antiferromagnets in our tests, so it is as sure as the calculated order and structure."}, "notes": ["In the calculated order, spins are opposed in all of the Co–Co pairs at 4.39 Å and in none at 6.21 Å. The real crystal's pattern can be another.", "The values leave out spin–orbit coupling.", "The remaining notes are on the crystal's structure and ground state.", "r²SCAN puts the magnetic metals Cr, Fe and Co too low in energy beside many of their compounds, so one that has been made can seem unstable, most of all where that element is among its competing phases.", "r²SCAN can give a metal moments that are too large, or that the real one lacks, and can choose the wrong order."], "values": {"is_altermagnet": false, "largest_spin_moment_within_a_sphere_μB": 1.45}, "structure": {"cell": {"a": 4.387, "c": 6.213}, "sites": [["Zr", "2g", 0, 0.5, 0.2497], ["Fe", "1a", 0, 0, 0], ["Co", "1c", 0.5, 0.5, 0.5], ["Ir", "1b", 0.5, 0.5, 0], ["Ir", "1d", 0, 0, 0.5], ["Al", "2g", 0, 0.5, 0.7501]], "relaxed_in": "r²SCAN", "starting_structure": "a calculated one from the Open Quantum Materials Database"}, "ground_state": {"method": "r²SCAN", "program": "dft", "energy_above_hull_meV_per_atom": 93, "magnetic_order": "antiferromagnetic"}, "notes_on_the_results": {"notes": ["It isn't an altermagnet, since a translation takes one spin's atoms to the other's, which makes the two spins' bands the same at every k-point. None of the orders that were searched is one."]}}